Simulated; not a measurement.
{"formula": "La2CoRuGe2", "space_group": "P-4m2", "property": "magnetic moments under pressure", "method": {"name": "r²SCAN, from cells of slightly less and more volume with the shape and atoms relaxed, at 0 K", "program": "dft", "known_error": "In our tests of r²SCAN on three strongly magnetic metals, the net moment's fall with pressure was within 12% of the measured one in two of them, but three times too small in YFe₂, and in 29 crystals whose d ln m/d ln V was 1 or more, another meta-GGA found no magnetic order in half, and typically differed by a factor of two in the rest."}, "notes": ["The remaining notes are on the crystal's structure and ground state.", "r²SCAN puts the magnetic metals Cr, Fe and Co too low in energy beside many of their compounds, so one that has been made can seem unstable, most of all where that element is among its competing phases."], "caution": "The crystal's structure or ground state is in some doubt; see the notes after the results.", "values": {"log_moment_slope_with_log_volume": 16.9, "hydrostatic_bulk_modulus_GPa": 60.8}, "structure": {"cell": {"a": 4.212, "c": 7.21}, "sites": [["La", "2g", 0, 0.5, 0.3079], ["Co", "1a", 0, 0, 0], ["Ru", "1b", 0.5, 0.5, 0], ["Ge", "2g", 0, 0.5, 0.8204]], "relaxed_in": "r²SCAN", "starting_structure": "a calculated one from the Open Quantum Materials Database"}, "ground_state": {"method": "r²SCAN", "program": "dft", "energy_above_hull_meV_per_atom": 66, "magnetic_order": "antiferromagnetic", "kind_of_order_is_decided_in_this_method": false}, "notes_on_the_results": {"notes": ["With 2% less and more volume (steps of 0.02 in ln V), and the shape and atoms relaxed, in the same magnetic order, the pressure changes by +1.33 and −1.10 GPa, which is a bulk modulus of 60.8 GPa. Each 1% of volume changes a by 0.18% and c by 0.63%.", "The integral of the spin density's size, which is 0.09 μB per atom, changes by −40.49% when squeezed and by +27.23% when stretched, so d ln m/d ln V is 16.93.", "The remaining notes are on the crystal's structure and ground state.", "The magnetic order is undecided, since the lowest states are too close to rank with confidence. Only some starts reach its moments, and DFT often gives such a metal moments that the real one lacks, so this one's may not be real."]}, "run_times": {"this_property": ["r²SCAN relaxation in a fixed cell, 10 runs (12 atoms, 360 k-points, spin-polarised): from 53 s (2 steps) to 5.1 min (3 steps) on 16 vCPUs, summing to 25 min."]}}